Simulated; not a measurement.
{"formula": "BaTa2O6", "space_group": "P-31m", "property": "point defect", "of": {"defect": "W on Ta's site"}, "method": {"name": "r²SCAN supercell at one k-point, searched from several starting structures in PBEsol, relaxed in VASP, given its energies by single points in our DFT code, corrected for its size, and set against HSE06's band edges", "program": "VASP 6.6.1 for the supercells' structures, with our DFT code for their energies, our DFT code for the band edges and the permittivity, our DFT code for the search for higher spins, and pydefect 0.10.1 for the correction", "known_error": "Twenty donors' levels were 0.15 eV from measured ones on average, but the seven deeper than 0.1 eV were 0.4 off and the worst 1.4; formation energies were 0.5 eV off for Schottky and Frenkel pairs, nearly all in halides, and a like calculation of neutral oxygen vacancies was 0.8 eV off. All those tests but the oxygen vacancies' had VASP's energies for the supercells, and not our DFT code's. For those energies the cells weren't relaxed again in our DFT code, which would usually change the energies only slightly. A capture's relaxation and emission peak are more sensitive to that."}, "notes": ["Charges from +1 to −3 were calculated, in a supercell of 72 atoms whose images lie 10.7 Å apart. There, at one mean-value k-point, away from Γ, VASP relaxed 17 defect structures with PBEsol, and then, with r²SCAN, the best at each charge that the defect held. A relaxation stops, often at its first step in the second functional, once it is predicted to gain under 4 meV more in the first or 8 meV in the second, and that gain is counted. One that runs out of steps may have up to 50 meV left. The size correction (after Kumagai and Oba) uses a static permittivity of 9.5 to 18.3 by axis.", "Spin–orbit coupling is left out, though it is strong in the 5d shell of W, so any level or spin that involves that shell is less sure.", "The remaining notes are on the crystal's structure and ground state.", "In a wide-gap oxide of Ti, V, Nb, Ta, Mo or W, the gap in r²SCAN is typically 0 to 15% below the measured edge of absorption, by our tests."], "caution": "Some of these results are doubtful; see the notes after them.", "values": {"host_band_gap_eV": 5.93, "stable_charges": [1, 0, -1, -2, -3], "transition_levels": [{"charges": "+1/0", "above_valence_band_eV": 3.98, "below_conduction_band_eV": 1.95}, {"charges": "0/-1", "above_valence_band_eV": 4.45, "below_conduction_band_eV": 1.48}, {"charges": "-1/-2", "above_valence_band_eV": 5.26, "below_conduction_band_eV": 0.67}, {"charges": "-2/-3", "above_valence_band_eV": 5.9, "below_conduction_band_eV": 0.04}], "formation_energy_with_fermi_level_at_valence_band_top_eV": {"+1": -3.01, "0": 0.97, "-1": 5.42, "-2": 10.68, "-3": 16.58}, "formation_energy_with_fermi_level_in_mid_gap_eV": -0.04, "growth_for_these_energies": {"favours_the_defect": "most", "chemical_potentials_from_elements_at_0_K_eV": {"W": 0.0, "Ta": -2.87}, "in_equilibrium_with": ["elemental W", "solid BaTa₄O₁₁ (structure by analogy)", "solid BaWO₄ from the Materials Project"]}, "unpaired_electrons": {"+1": 0, "0": 1, "-1": 0, "-2": 1, "-3": null}, "capture_of_a_carrier": {"charge_before": 0, "captures": "hole", "zero_phonon_line_eV": 3.98, "relaxation_energy_eV": 1.05, "mean_phonon_energy_meV": 75, "huang_rhys_factor": 14.1, "classical_barrier_to_nonradiative_capture_eV": 2.03, "emission_peak_if_radiative_eV": 2.93, "emission_width_at_300_K_eV": 0.7}}, "structure": {"cell": {"a": 5.351, "c": 5.679}, "sites": [["Ba", "1a", 0, 0, 0], ["Ta", "2d", "1/3", "2/3", 0.5], ["O", "6k", 0.3953, 0, 0.303]], "relaxed_in": "r²SCAN", "starting_structure": "a calculated one from the Alexandria database"}, "ground_state": {"method": "r²SCAN", "program": "our DFT code", "energy_above_hull_meV_per_atom": 17, "magnetic_order": "none"}, "notes_on_the_results": {"notes": ["Aligned by the mean electrostatic potential, HSE06's valence-band top lies 0.71 eV below r²SCAN's, and its conduction-band bottom 0.39 eV above r²SCAN's, whose gap is 4.84 eV with the supercell's settings. These values leave out spin–orbit coupling, which narrows the ground state's gap by 0.05 eV. Unless it is said below, a deep level stays put while those edges move, so its depth changes by that edge's shift.", "The formation energies and levels are from single points in our DFT code with r²SCAN, at the same k-point, on the structures that VASP relaxed: the perfect cell's and the defect's at charges of +1, 0, −1, −2 and −3. The elements' energies are our DFT code's too, as the chemical potentials are. The structures, the spins, the orbitals that decide which states count and the relaxation that follows a capture are VASP's. So are r²SCAN's own gap and band edges above, and the energy by which the perfect crystal traps a carrier, which therefore compares only roughly with the energies here.", "At a charge of +1, it has 6 O at 1.93 Å, where Ta had 6 O at 1.99 Å. At a charge of 0, with one unpaired electron and 81% of the atoms' spin on one W, it has 6 O at 1.91 to 2.03 Å, where Ta had 6 O at 1.99 Å. At a charge of −1, it has 6 O at 1.87 to 2.12 Å, where Ta had 6 O at 1.99 Å. At a charge of −2, with one unpaired electron and 64% of the atoms' spin on one W, it has 6 O at 1.99 to 2.15 Å, where Ta had 6 O at 1.99 Å. At a charge of −3, it has 6 O at 1.97 to 2.19 Å, where Ta had 6 O at 1.99 Å, and lies 0.3 Å off the site.", "Where a closed shell's last filled and first empty orbitals lay close in energy and were at least partly localised, our DFT code relaxed it in r²SCAN both without spin and as a triplet. For the charge of −3, where they lay 0.23 eV apart, the triplet lies 0.06 eV higher than the closed shell. So the spin at −3 is unsure in r²SCAN. No state with opposed spins and no net moment was sought.", "At a charge of 0 the defect can capture a hole from the valence-band top, which frees 3.98 eV. The atoms then move, by 3.2 amu^½ Å in mass-weighted distance, and give 1.05 eV to phonons, so the emission peaks at 2.93 eV. Of that relaxation, 0.40 eV is the correction for the cell's size, mostly for the ions' polarisation beyond it. The motion and its forces are only those within the cell. By the forces that set off that motion, the phonons' mean energy is 75 meV, and so the Huang–Rhys factor is 14. That makes the band 0.66 eV wide at half its height in the cold, and 0.70 eV at 300 K. The two states' parabolas cross 2.0 eV up, which is the classical barrier to capture without light. Any error in HSE06's gap passes into these energies. Stiff modes rule the phonons' mean energy, so the Huang–Rhys factor is a lower bound. This isn't the light of a transition within W's own d or f shells, which wasn't calculated. The hole is taken from its band's edge, though by this method it first traps itself in this crystal, by 0.75 eV, which would lower the zero-phonon line by as much. In our tests in GaN, this method's emission peaks were 0.15 to 0.9 eV too low.", "Where W has a partly filled d or f shell, its levels are less sure, since r²SCAN misplaces such a shell. That near the conduction-band bottom, and at so high a charge, (−2/−3) may not lie in the gap at all, given the error of the correction for the cell's size.", "O₂ is taken as no richer than at 1000 K and 1 bar, and all else is at 0 K. With the Fermi level less than 3.01 eV above the valence-band top, or less than 0.59 eV below the conduction-band bottom, its energy is below zero, so it would form until it had pushed the Fermi level back.", "The level (−2/−3) lies inside r²SCAN's own conduction band, and would leave the gap if it moved with that edge to HSE06's. By this method, the last electron at a charge of −2 and −3 is bound hardly more deeply, if at all, than one that traps itself in the perfect crystal, which gains 0.99 eV with its self-interaction avoided. So it may belong or pass to the host, and those charges may not be stable. Each charge's spin was chosen at a k-point that splits degenerate levels, and in PBEsol unless another came close there or a triplet was run as above, so a higher one may be the true one. Only the nearest neighbours are listed, so longer bonds may be left out. In such a compound of Ta, HSE06's gap may be too wide as well as too narrow, and the levels' depths err with it. The edges' error also passes into the formation energies of charged states, and of those with a shallow or localised carrier.", "The remaining notes are on the crystal's structure and ground state.", "The crystal lies 17 meV per atom above another structure of this formula, one built by analogy with a form of BaNb₂O₆, in space group Pbam."]}, "run_times": {"this_property": ["Our DFT code, r²SCAN single point (9 atoms, 81 k-points): 4 s on 4 vCPUs (AMD EPYC 9R45).", "Our DFT code, HSE06 single point with band energies (9 atoms, 4×4×4 k-mesh, bands at 5 k-points): 67 s on 16 vCPUs (Intel Xeon).", "Our DFT code, r²SCAN single point with band energies (9 atoms, 180 k-points, bands at 4 k-points): 8 s on 4 vCPUs (Intel Xeon 6975P-C).", "Our DFT code, r²SCAN DFPT Γ-point phonons, permittivity and Born charges with their ground state (9 atoms, 81 k-points, further k-points of its own for the field's response): 13 s on 16 vCPUs (AMD EPYC).", "pydefect, finite-size charge corrections, 21 runs: 2 to 3 s each on 4 vCPUs, summing to 52 s.", "Our DFT code, r²SCAN relaxation of a supercell's atoms, to compare its spins, 2 runs (72 atoms, 1 k-point): 3.2 min (2 steps) and 21 min (spin-polarised, 6 steps) on 4 vCPUs (Intel Xeon).", "Our DFT code, r²SCAN single point, 6 runs (72 atoms, 1 k-point): from 31 s (charged cell) to 60 s (spin-polarised, charged cell) on 4 vCPUs (Intel Xeon), summing to 4.4 min.", "Its runs, timed or not, include those on the perfect crystal, and any on an element, but not those behind its hull of competing phases."]}}